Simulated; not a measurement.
{"formula": "La2Ti2O7", "space_group": "P2_1", "property": "Raman spectrum", "method": {"name": "harmonic modes at Γ, from force constants, Born charges and Raman tensors by perturbation theory in r²SCAN, with Placzek's formula for a powder's areas at 532 nm and 300 K, off resonance", "program": "The DFT code, with our own scripts for the modes, their symmetries and their areas", "known_error": "In our tests on 40 insulators, half of 110 measured Raman lines were met within 1.4%, and nine in ten within 7%; the line of largest area was the one that is measured strongest in 8 of 10 crystals (whose spectra we took from memory), and no efficiency was set against a measured one."}, "notes": ["Strongest means of largest area. Widths aren't calculated, and a narrow line may stand taller.", "Only a few kinds of bond are examined in naming a mode's motion, so it may also stretch others.", "Stability away from Γ wasn't calculated.", "The remaining notes are on the crystal's structure and ground state.", "In a wide-gap oxide of Ti, V, Nb, Ta, Mo or W, the gap in r²SCAN is typically 0 to 15% below the measured edge of absorption, by our tests."], "values": {"lines_allowed_by_symmetry": 129, "strongest_line_cm-1": 70, "strongest_line_percent_of_area": 11, "strongest_line_efficiency_1e-9_per_cm_per_sr": 400, "total_efficiency_1e-9_per_cm_per_sr": 3500, "lines": [{"frequency_cm-1": 37, "symmetry": "B", "area_percent_of_strongest": null, "kinetic_energy_and_motion": "La 75%, O 15%"}, {"frequency_cm-1": 46, "symmetry": "A", "area_percent_of_strongest": null, "kinetic_energy_and_motion": "La 78%"}, {"frequency_cm-1": 61, "symmetry": "A", "area_percent_of_strongest": 33, "kinetic_energy_and_motion": "La 86%"}, {"frequency_cm-1": 70, "symmetry": "A", "area_percent_of_strongest": 100, "kinetic_energy_and_motion": "La 52%, Ti 42%"}, {"frequency_cm-1": 75, "symmetry": "B", "area_percent_of_strongest": 3, "kinetic_energy_and_motion": "La 62%, O 21%, Ti 17%"}, {"frequency_cm-1": 75, "symmetry": "B", "area_percent_of_strongest": 5, "kinetic_energy_and_motion": "La 57%, Ti 31%"}, {"frequency_cm-1": 84, "symmetry": "B", "area_percent_of_strongest": "<1", "kinetic_energy_and_motion": "La 90%"}, {"frequency_cm-1": 87, "symmetry": "A", "area_percent_of_strongest": 8, "kinetic_energy_and_motion": "La 88%"}, {"frequency_cm-1": 93, "symmetry": "A", "area_percent_of_strongest": 6, "kinetic_energy_and_motion": "La 76%"}, {"frequency_cm-1": 93, "symmetry": "B", "area_percent_of_strongest": 4, "kinetic_energy_and_motion": "La 78%"}, {"frequency_cm-1": 97, "symmetry": "A", "area_percent_of_strongest": 16, "kinetic_energy_and_motion": "La 79%"}, {"frequency_cm-1": 102, "symmetry": "A", "area_percent_of_strongest": 13, "kinetic_energy_and_motion": "La 83%"}, {"frequency_cm-1": 104, "symmetry": "B", "area_percent_of_strongest": 2, "kinetic_energy_and_motion": "La 93%"}, {"frequency_cm-1": 110, "symmetry": "B", "area_percent_of_strongest": 5, "kinetic_energy_and_motion": "La 57%, O 30%"}, {"frequency_cm-1": 111, "symmetry": "A", "area_percent_of_strongest": 21, "kinetic_energy_and_motion": "La 80%"}, {"frequency_cm-1": 113, "symmetry": "B", "area_percent_of_strongest": 11, "kinetic_energy_and_motion": "Ti 53%, La 39%"}, {"frequency_cm-1": 124, "symmetry": "B", "area_percent_of_strongest": 8, "kinetic_energy_and_motion": "La 73%"}, {"frequency_cm-1": 128, "symmetry": "A", "area_percent_of_strongest": 20, "kinetic_energy_and_motion": "La 86%"}, {"frequency_cm-1": 129, "symmetry": "A", "area_percent_of_strongest": 29, "kinetic_energy_and_motion": "La 60%, Ti 34%"}, {"frequency_cm-1": 133, "symmetry": "B", "area_percent_of_strongest": 4, "kinetic_energy_and_motion": "La 60%, O 30%"}, {"frequency_cm-1": 136, "symmetry": "A", "area_percent_of_strongest": 2, "kinetic_energy_and_motion": "La 60%, O 27%"}, {"frequency_cm-1": 139, "symmetry": "B", "area_percent_of_strongest": "<1", "kinetic_energy_and_motion": "La 76%, O 17%"}, {"frequency_cm-1": 152, "symmetry": "A", "area_percent_of_strongest": 7, "kinetic_energy_and_motion": "Ti 52%, La 34%"}, {"frequency_cm-1": 152, "symmetry": "B", "area_percent_of_strongest": 3, "kinetic_energy_and_motion": "O 50%, Ti 33%, La 17%"}, {"frequency_cm-1": 158, "symmetry": "A", "area_percent_of_strongest": 25, "kinetic_energy_and_motion": "O 55%, La 33%"}, {"frequency_cm-1": 159, "symmetry": "B", "area_percent_of_strongest": 7, "kinetic_energy_and_motion": "La 59%, O 27%"}, {"frequency_cm-1": 168, "symmetry": "A", "area_percent_of_strongest": 14, "kinetic_energy_and_motion": "O 62%, Ti 25%"}, {"frequency_cm-1": 171, "symmetry": "B", "area_percent_of_strongest": 2, "kinetic_energy_and_motion": "O 46%, La 39%"}, {"frequency_cm-1": 174, "symmetry": "A", "area_percent_of_strongest": 8, "kinetic_energy_and_motion": "O 63%, Ti 27%"}, {"frequency_cm-1": 175, "symmetry": "B", "area_percent_of_strongest": 3, "kinetic_energy_and_motion": "La 60%, O 31%"}, {"frequency_cm-1": 178, "symmetry": "A", "area_percent_of_strongest": 11, "kinetic_energy_and_motion": "O 47%, La 33%, Ti 20%"}, {"frequency_cm-1": 179, "symmetry": "B", "area_percent_of_strongest": 5, "kinetic_energy_and_motion": "O 49%, Ti 27%, La 24%"}, {"frequency_cm-1": 184, "symmetry": "B", "area_percent_of_strongest": 8, "kinetic_energy_and_motion": "Ti 44%, O 43%; stretches Ti–O"}, {"frequency_cm-1": 185, "symmetry": "A", "area_percent_of_strongest": 14, "kinetic_energy_and_motion": "O 67%, La 25%"}, {"frequency_cm-1": 191, "symmetry": "A", "area_percent_of_strongest": 2, "kinetic_energy_and_motion": "O 54%, La 30%, Ti 16%"}, {"frequency_cm-1": 198, "symmetry": "A", "area_percent_of_strongest": 3, "kinetic_energy_and_motion": "O 53%, La 30%, Ti 17%"}, {"frequency_cm-1": 203, "symmetry": "B", "area_percent_of_strongest": 1, "kinetic_energy_and_motion": "O 75%, La 15%"}, {"frequency_cm-1": 209, "symmetry": "A", "area_percent_of_strongest": 12, "kinetic_energy_and_motion": "O 55%, Ti 30%, La 15%"}, {"frequency_cm-1": 211, "symmetry": "B", "area_percent_of_strongest": 2, "kinetic_energy_and_motion": "O 70%, Ti 21%"}, {"frequency_cm-1": 214, "symmetry": "A", "area_percent_of_strongest": 6, "kinetic_energy_and_motion": "O 63%, Ti 32%"}, {"frequency_cm-1": 220, "symmetry": "B", "area_percent_of_strongest": 3, "kinetic_energy_and_motion": "O 50%, Ti 42%"}, {"frequency_cm-1": 223, "symmetry": "B", "area_percent_of_strongest": 6, "kinetic_energy_and_motion": "O 74%, Ti 16%"}, {"frequency_cm-1": 223, "symmetry": "A", "area_percent_of_strongest": 17, "kinetic_energy_and_motion": "O 74%, Ti 18%"}, {"frequency_cm-1": 228, "symmetry": "B", "area_percent_of_strongest": 4, "kinetic_energy_and_motion": "O 58%, Ti 39%"}, {"frequency_cm-1": 229, "symmetry": "A", "area_percent_of_strongest": 11, "kinetic_energy_and_motion": "O 62%, Ti 33%"}, {"frequency_cm-1": 235, "symmetry": "A", "area_percent_of_strongest": 3, "kinetic_energy_and_motion": "O 72%, Ti 20%"}, {"frequency_cm-1": 241, "symmetry": "A", "area_percent_of_strongest": 13, "kinetic_energy_and_motion": "O 90%"}, {"frequency_cm-1": 244, "symmetry": "A", "area_percent_of_strongest": 12, "kinetic_energy_and_motion": "O 64%, Ti 27%"}, {"frequency_cm-1": 244, "symmetry": "B", "area_percent_of_strongest": 7, "kinetic_energy_and_motion": "O 68%, Ti 27%"}, {"frequency_cm-1": 251, "symmetry": "A", "area_percent_of_strongest": 6, "kinetic_energy_and_motion": "O 71%, Ti 22%"}, {"frequency_cm-1": 255, "symmetry": "B", "area_percent_of_strongest": 4, "kinetic_energy_and_motion": "O 88%"}, {"frequency_cm-1": 265, "symmetry": "A", "area_percent_of_strongest": 7, "kinetic_energy_and_motion": "O 79%, Ti 17%"}, {"frequency_cm-1": 267, "symmetry": "B", "area_percent_of_strongest": 4, "kinetic_energy_and_motion": "O 80%, Ti 15%"}, {"frequency_cm-1": 272, "symmetry": "B", "area_percent_of_strongest": 3, "kinetic_energy_and_motion": "O 89%"}, {"frequency_cm-1": 273, "symmetry": "B", "area_percent_of_strongest": 3, "kinetic_energy_and_motion": "O 80%, Ti 18%"}, {"frequency_cm-1": 281, "symmetry": "A", "area_percent_of_strongest": 5, "kinetic_energy_and_motion": "O 79%, Ti 17%"}, {"frequency_cm-1": 288, "symmetry": "B", "area_percent_of_strongest": 2, "kinetic_energy_and_motion": "O 84%"}, {"frequency_cm-1": 288, "symmetry": "B", "area_percent_of_strongest": 1, "kinetic_energy_and_motion": "O 88%"}, {"frequency_cm-1": 290, "symmetry": "A", "area_percent_of_strongest": 1, "kinetic_energy_and_motion": "O 89%"}, {"frequency_cm-1": 303, "symmetry": "A", "area_percent_of_strongest": 4, "kinetic_energy_and_motion": "O 89%"}, {"frequency_cm-1": 310, "symmetry": "B", "area_percent_of_strongest": 4, "kinetic_energy_and_motion": "O 67%, Ti 32%"}, {"frequency_cm-1": 315, "symmetry": "A", "area_percent_of_strongest": 6, "kinetic_energy_and_motion": "O 57%, Ti 39%"}, {"frequency_cm-1": 317, "symmetry": "B", "area_percent_of_strongest": 2, "kinetic_energy_and_motion": "O 76%, Ti 22%"}, {"frequency_cm-1": 320, "symmetry": "A", "area_percent_of_strongest": 9, "kinetic_energy_and_motion": "O 84%"}, {"frequency_cm-1": 326, "symmetry": "B", "area_percent_of_strongest": 3, "kinetic_energy_and_motion": "O 56%, Ti 39%"}, {"frequency_cm-1": 328, "symmetry": "A", "area_percent_of_strongest": 8, "kinetic_energy_and_motion": "O 87%"}, {"frequency_cm-1": 335, "symmetry": "A", "area_percent_of_strongest": 16, "kinetic_energy_and_motion": "O 93%"}, {"frequency_cm-1": 339, "symmetry": "A", "area_percent_of_strongest": 4, "kinetic_energy_and_motion": "O 97%"}, {"frequency_cm-1": 344, "symmetry": "A", "area_percent_of_strongest": 23, "kinetic_energy_and_motion": "O 54%, Ti 43%"}, {"frequency_cm-1": 347, "symmetry": "B", "area_percent_of_strongest": 7, "kinetic_energy_and_motion": "O 78%, Ti 20%"}, {"frequency_cm-1": 350, "symmetry": "A", "area_percent_of_strongest": 18, "kinetic_energy_and_motion": "O 86%"}, {"frequency_cm-1": 352, "symmetry": "B", "area_percent_of_strongest": 4, "kinetic_energy_and_motion": "O 73%, Ti 24%"}, {"frequency_cm-1": 361, "symmetry": "B", "area_percent_of_strongest": 6, "kinetic_energy_and_motion": "O 72%, Ti 26%"}, {"frequency_cm-1": 364, "symmetry": "A", "area_percent_of_strongest": 4, "kinetic_energy_and_motion": "O 70%, Ti 29%"}, {"frequency_cm-1": 371, "symmetry": "A", "area_percent_of_strongest": 3, "kinetic_energy_and_motion": "O 63%, Ti 36%"}, {"frequency_cm-1": 372, "symmetry": "B", "area_percent_of_strongest": 2, "kinetic_energy_and_motion": "O 63%, Ti 37%"}, {"frequency_cm-1": 375, "symmetry": "B", "area_percent_of_strongest": 2, "kinetic_energy_and_motion": "O 65%, Ti 32%"}, {"frequency_cm-1": 379, "symmetry": "A", "area_percent_of_strongest": 3, "kinetic_energy_and_motion": "O 79%, Ti 18%"}, {"frequency_cm-1": 382, "symmetry": "B", "area_percent_of_strongest": 3, "kinetic_energy_and_motion": "O 78%, Ti 20%"}, {"frequency_cm-1": 386, "symmetry": "A", "area_percent_of_strongest": 4, "kinetic_energy_and_motion": "O 60%, Ti 39%"}, {"frequency_cm-1": 387, "symmetry": "B", "area_percent_of_strongest": 12, "kinetic_energy_and_motion": "O 89%"}, {"frequency_cm-1": 389, "symmetry": "B", "area_percent_of_strongest": 9, "kinetic_energy_and_motion": "O 85%"}, {"frequency_cm-1": 393, "symmetry": "A", "area_percent_of_strongest": "<1", "kinetic_energy_and_motion": "O 56%, Ti 43%"}, {"frequency_cm-1": 396, "symmetry": "B", "area_percent_of_strongest": "<1", "kinetic_energy_and_motion": "O 57%, Ti 41%"}, {"frequency_cm-1": 399, "symmetry": "A", "area_percent_of_strongest": "<1", "kinetic_energy_and_motion": "O 86%"}, {"frequency_cm-1": 414, "symmetry": "A", "area_percent_of_strongest": "<1", "kinetic_energy_and_motion": "O 63%, Ti 35%"}, {"frequency_cm-1": 415, "symmetry": "B", "area_percent_of_strongest": "<1", "kinetic_energy_and_motion": "O 71%, Ti 27%"}, {"frequency_cm-1": 419, "symmetry": "A", "area_percent_of_strongest": 6, "kinetic_energy_and_motion": "O 85%"}, {"frequency_cm-1": 425, "symmetry": "B", "area_percent_of_strongest": "<1", "kinetic_energy_and_motion": "O 85%"}, {"frequency_cm-1": 429, "symmetry": "B", "area_percent_of_strongest": "<1", "kinetic_energy_and_motion": "O 95%"}, {"frequency_cm-1": 440, "symmetry": "A", "area_percent_of_strongest": 3, "kinetic_energy_and_motion": "O 90%"}, {"frequency_cm-1": 441, "symmetry": "B", "area_percent_of_strongest": 1, "kinetic_energy_and_motion": "O 70%, Ti 27%"}, {"frequency_cm-1": 448, "symmetry": "B", "area_percent_of_strongest": "<1", "kinetic_energy_and_motion": "O 85%"}, {"frequency_cm-1": 451, "symmetry": "B", "area_percent_of_strongest": "<1", "kinetic_energy_and_motion": "O 82%, Ti 18%; stretches Ti–O"}, {"frequency_cm-1": 453, "symmetry": "A", "area_percent_of_strongest": 4, "kinetic_energy_and_motion": "O 98%; stretches Ti–O"}, {"frequency_cm-1": 455, "symmetry": "A", "area_percent_of_strongest": 1, "kinetic_energy_and_motion": "O 74%, Ti 25%"}, {"frequency_cm-1": 475, "symmetry": "B", "area_percent_of_strongest": 3, "kinetic_energy_and_motion": "O 94%"}, {"frequency_cm-1": 477, "symmetry": "A", "area_percent_of_strongest": "<1", "kinetic_energy_and_motion": "O 98%; stretches Ti–O"}, {"frequency_cm-1": 481, "symmetry": "B", "area_percent_of_strongest": 7, "kinetic_energy_and_motion": "O 97%; stretches Ti–O"}, {"frequency_cm-1": 484, "symmetry": "A", "area_percent_of_strongest": 4, "kinetic_energy_and_motion": "O 87%"}, {"frequency_cm-1": 487, "symmetry": "B", "area_percent_of_strongest": 4, "kinetic_energy_and_motion": "O 98%; stretches Ti–O"}, {"frequency_cm-1": 496, "symmetry": "A", "area_percent_of_strongest": 3, "kinetic_energy_and_motion": "O 87%; stretches Ti–O"}, {"frequency_cm-1": 497, "symmetry": "B", "area_percent_of_strongest": 2, "kinetic_energy_and_motion": "O 84%, Ti 15%; stretches Ti–O"}, {"frequency_cm-1": 506, "symmetry": "A", "area_percent_of_strongest": 5, "kinetic_energy_and_motion": "O 91%; stretches Ti–O"}, {"frequency_cm-1": 512, "symmetry": "B", "area_percent_of_strongest": "<1", "kinetic_energy_and_motion": "O 85%"}, {"frequency_cm-1": 516, "symmetry": "A", "area_percent_of_strongest": 2, "kinetic_energy_and_motion": "O 85%"}, {"frequency_cm-1": 518, "symmetry": "B", "area_percent_of_strongest": 2, "kinetic_energy_and_motion": "O 99%; stretches Ti–O"}, {"frequency_cm-1": 524, "symmetry": "B", "area_percent_of_strongest": 2, "kinetic_energy_and_motion": "O 92%; stretches Ti–O"}, {"frequency_cm-1": 525, "symmetry": "A", "area_percent_of_strongest": "<1", "kinetic_energy_and_motion": "O 91%; stretches Ti–O"}, {"frequency_cm-1": 537, "symmetry": "A", "area_percent_of_strongest": 10, "kinetic_energy_and_motion": "O 77%, Ti 23%; stretches Ti–O"}, {"frequency_cm-1": 548, "symmetry": "B", "area_percent_of_strongest": "<1", "kinetic_energy_and_motion": "O 75%, Ti 25%"}, {"frequency_cm-1": 556, "symmetry": "A", "area_percent_of_strongest": 3, "kinetic_energy_and_motion": "O 80%, Ti 19%; stretches Ti–O"}, {"frequency_cm-1": 562, "symmetry": "B", "area_percent_of_strongest": "<1", "kinetic_energy_and_motion": "O 77%, Ti 23%; stretches Ti–O"}, {"frequency_cm-1": 563, "symmetry": "A", "area_percent_of_strongest": 21, "kinetic_energy_and_motion": "O 89%; stretches Ti–O"}, {"frequency_cm-1": 598, "symmetry": "B", "area_percent_of_strongest": 2, "kinetic_energy_and_motion": "O 82%, Ti 17%; stretches Ti–O"}, {"frequency_cm-1": 600, "symmetry": "A", "area_percent_of_strongest": 7, "kinetic_energy_and_motion": "O 83%, Ti 17%; stretches Ti–O"}, {"frequency_cm-1": 609, "symmetry": "A", "area_percent_of_strongest": 5, "kinetic_energy_and_motion": "O 84%, Ti 16%; stretches Ti–O"}, {"frequency_cm-1": 615, "symmetry": "B", "area_percent_of_strongest": 2, "kinetic_energy_and_motion": "O 78%, Ti 22%; stretches Ti–O"}, {"frequency_cm-1": 626, "symmetry": "A", "area_percent_of_strongest": 2, "kinetic_energy_and_motion": "O 77%, Ti 22%; stretches Ti–O"}, {"frequency_cm-1": 628, "symmetry": "B", "area_percent_of_strongest": 2, "kinetic_energy_and_motion": "O 82%, Ti 17%; stretches Ti–O"}, {"frequency_cm-1": 640, "symmetry": "B", "area_percent_of_strongest": 1, "kinetic_energy_and_motion": "O 79%, Ti 19%; stretches Ti–O"}, {"frequency_cm-1": 723, "symmetry": "B", "area_percent_of_strongest": "<1", "kinetic_energy_and_motion": "O 89%; stretches Ti–O"}, {"frequency_cm-1": 728, "symmetry": "A", "area_percent_of_strongest": 1, "kinetic_energy_and_motion": "O 94%; stretches Ti–O"}, {"frequency_cm-1": 745, "symmetry": "B", "area_percent_of_strongest": 2, "kinetic_energy_and_motion": "O 95%; stretches Ti–O"}, {"frequency_cm-1": 772, "symmetry": "A", "area_percent_of_strongest": 14, "kinetic_energy_and_motion": "O 87%; stretches Ti–O"}, {"frequency_cm-1": 779, "symmetry": "B", "area_percent_of_strongest": 4, "kinetic_energy_and_motion": "O 92%; stretches Ti–O"}, {"frequency_cm-1": 784, "symmetry": "A", "area_percent_of_strongest": 20, "kinetic_energy_and_motion": "O 84%, Ti 15%; stretches Ti–O"}, {"frequency_cm-1": 792, "symmetry": "B", "area_percent_of_strongest": 3, "kinetic_energy_and_motion": "O 91%; stretches Ti–O"}, {"frequency_cm-1": 795, "symmetry": "A", "area_percent_of_strongest": 25, "kinetic_energy_and_motion": "O 87%; stretches Ti–O"}], "optical_modes_by_where_symmetry_allows_them": {"Raman and infrared": "65A + 64B"}, "mean_electronic_permittivity": 5.17}, "structure": {"cell": {"a": 7.784, "b": 5.564, "c": 13.078, "beta": 98.57}, "sites": [["La", "2a", 0.1474, 0, 0.0819], ["La", "2a", 0.2267, 0.5906, 0.4026], ["La", "2a", 0.2792, 0.0963, 0.6148], ["La", "2a", 0.3505, 0.5429, 0.8894], ["Ti", "2a", 0.0318, 0.5845, 0.6193], ["Ti", "2a", 0.0775, 0.0533, 0.8225], ["Ti", "2a", 0.4168, 0.5491, 0.1741], ["Ti", "2a", 0.4726, 0.0858, 0.379], ["O", "2a", 0.0334, 0.3308, 0.5178], ["O", "2a", 0.0297, 0.8959, 0.686], ["O", "2a", 0.0864, 0.7929, 0.9076], ["O", "2a", 0.1033, 0.3861, 0.7266], ["O", "2a", 0.1216, 0.2734, 0.9303], ["O", "2a", 0.1741, 0.6319, 0.1952], ["O", "2a", 0.2233, 0.0508, 0.3924], ["O", "2a", 0.2733, 0.6612, 0.5932], ["O", "2a", 0.3274, 0.0217, 0.8084], ["O", "2a", 0.3834, 0.2782, 0.1028], ["O", "2a", 0.4033, 0.7633, 0.0611], ["O", "2a", 0.4381, 0.4001, 0.3154], ["O", "2a", 0.476, 0.3302, 0.5197], ["O", "2a", 0.4897, 0.8919, 0.2704]], "relaxed_in": "r²SCAN", "starting_structure": "a measured one from the Crystallography Open Database"}, "ground_state": {"method": "r²SCAN", "program": "dft", "energy_above_hull_meV_per_atom": 0, "magnetic_order": "none"}, "notes_on_the_results": {"notes": ["Its lines under 50 cm⁻¹ aren't counted among the strongest, in the shares or in the efficiencies. They lie close to the laser's own line, and their areas go nearly as the inverse square of an unsure frequency. As calculated, and in percent of the strongest line above 50 cm⁻¹, those areas are 6 at 37 and 58 at 46 cm⁻¹.", "In the vibration at 70 cm⁻¹, with the largest move of an atom taken as 0.1 Å, the first-order changes of length include −0.08 to +0.09 Å for Ti–O (1.77 to 2.01 Å long, and changing most at 1.99) and −0.03 to +0.03 Å for La–O (2.39 to 2.79 Å long, and changing most at 2.71).", "Polar modes are given at their transverse frequencies, with only the Raman area that is scattered within about 15 cm⁻¹ of those. Their longitudinal and oblique waves scatter at other frequencies, up to 823 cm⁻¹, and are left out of the lines, the total and the shares."]}, "run_times": {"this_property": ["r²SCAN DFPT Γ-point phonons, permittivity and Born charges with their ground state (44 atoms, 18 k-points, further k-points of its own for the field's response): 3.8 min on 16 vCPUs (AMD EPYC).", "r²SCAN DFPT Γ-point phonons with their ground state (44 atoms, 72 k-points): 27 min on 16 vCPUs (AMD EPYC).", "r²SCAN DFPT Raman tensors and χ⁽²⁾ with their ground state (44 atoms, 12 k-points, 24-point k-mesh for the density and further k-points of its own for the field's response): 10 min on 16 vCPUs (AMD EPYC).", "Together these used 11 vCPU-hours."]}}